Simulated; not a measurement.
{"formula": "Rh2PtGe", "space_group": "Cmcm", "property": "relaxed structure and formation energy", "method": {"name": "r²SCAN", "program": "dft", "known_error": "On alloys and other crystals with few anions or none in our tests, it missed measured formation enthalpies by 0.05 eV per atom and volumes by 1.5% on average. Its competing phases and elements may have used any of our builds. Put on one zero, their energies agreed within 0.13 meV per atom in nine of ten, but about one magnetic run in fifty ended in another state."}, "notes": ["A learned potential took the relaxation's first steps, and DFT finished it. No distortion of lower symmetry was looked for, except any that an order of spins or orbitals brings, so the crystal may be unstable against one.", "The values with spin–orbit coupling rest on a further run, with no atom moved and the spins started along c. All the others leave it out.", "The hull is built from a list of measured and predicted phases of these elements, in the same method. Most of those were relaxed by a learned potential and then loosely by DFT, which in a few left the potential's cell as it was.", "In our tests the cohesive energies of 22 transition metals missed by 0.4 eV per atom on average, and a compound carries its elements' errors in proportion.", "The states at the Fermi level are averaged over about 0.1 eV.", "The formation energy is relative to fcc Rh, fcc Pt and diamond Ge.", "Our list of phases has no other structure of this formula, so none was compared.", "The magnetic orders were compared without spin–orbit coupling, which is strong on Rh, and can change which is lowest."], "caution": "Some of these results are doubtful; see the notes after them.", "structure": {"cell": {"a": 2.862, "b": 10.93, "c": 7.364}, "sites": [["Rh", "8f", 0, 0.1352, 0.0525], ["Pt", "4c", 0, 0.4682, 0.25], ["Ge", "4c", 0, 0.7664, 0.25]], "relaxed_in": "r²SCAN", "before_relaxation": {"source": "a calculated one from the Alexandria database", "space_group": "Cmcm", "cell": {"a": 2.88, "b": 11.038, "c": 7.441}, "sites": [["Rh", "8f", 0, 0.135, 0.0505], ["Pt", "4c", 0, 0.4689, 0.25], ["Ge", "4c", 0, 0.7656, 0.25]]}}, "values": {"formation_energy_eV_per_atom": -0.282, "energy_above_hull_meV_per_atom": 98, "cohesive_energy_eV_per_atom": 5.39, "band_gap_eV": 0.0, "states_at_fermi_level_per_eV_per_atom": 0.8, "unenhanced_sommerfeld_coefficient_mJ_per_K2_per_mol_of_atoms": 1.88, "density_g_per_cm3": 13.65, "volume_Å3_per_atom": 14.4, "magnetic_order": "ferromagnetic", "kind_of_order_is_decided_in_this_method": true, "net_moment_μB_per_formula_unit": 0.86, "formation_energy_with_spin_orbit_eV_per_atom": -0.275, "band_gap_with_spin_orbit_eV": 0.0, "states_at_fermi_level_with_spin_orbit_per_eV_per_atom": 0.91, "dimensions_of_bonding": 3, "is_polar": false, "nearest_neighbours_Å": {"Rh–Ge": 2.47, "Pt–Ge": 2.63}, "neighbours": {"Rh": "3 Ge (1 at 2.47 and 2 at 2.49 Å), 4 Pt (2 at 2.74 and 2 at 2.88 Å) and 6 Rh at 2.86 to 3.05 Å", "Pt": "2 Ge at 2.63 Å, 8 Rh (4 at 2.74 and 4 at 2.88 Å) and 2 Pt at 2.86 Å", "Ge": "6 Rh (2 at 2.47 and 4 at 2.49 Å), 2 Pt at 2.63 Å and 2 Ge at 2.86 Å"}, "lowest_mixture_of_other_formulas": [{"formula": "RhPtGe", "space_group": "F-43m", "share_of_atoms": 0.75, "formation_energy_eV_per_atom": -0.507, "structure_is_from": "OQMD"}, {"formula": "Rh", "share_of_atoms": 0.25}], "energy_above_that_mixture_meV_per_atom": 98}, "notes_on_the_results": {"notes": ["DFT often gives a metal weak moments that the real one lacks, so this one's may not be real."]}, "run_times": {"relaxation_and_ground_state": ["The learned potential PET-MAD, first guess at the structure, which DFT may not use (8 atoms): 12 s on 4 vCPUs (Intel Xeon).", "r²SCAN single point, 14 runs (8 atoms): from 8 s (288 k-points, light settings) to 53 s (288 k-points, spin-polarised, light settings) on 4 vCPUs (Intel Xeon), summing to 7.0 min.", "r²SCAN single point, 9 runs (spin-polarised): from 6 s to 16 s (both of those: 16 atoms, 144 k-points, light settings) on 16 vCPUs, summing to 1.9 min.", "r²SCAN relaxation, 2 runs (8 atoms, 6 steps): 13 s (320 k-points, spin-polarised) and 16 s (864 k-points) on 16 vCPUs (AMD EPYC).", "r²SCAN single point, 3 runs (8 atoms, 288 k-points, spin-polarised, light settings): 1.9 to 3.5 min each on 4 vCPUs (Intel Xeon), summing to 7.6 min.", "r²SCAN single point with band energies (8 atoms, 864 k-points, bands at 343 k-points, spin-polarised): 25 s on 16 vCPUs (AMD EPYC).", "r²SCAN single point with density of states (8 atoms, 192 k-points, 1,536-point k-mesh for the density of states, spin-polarised): 15 s on 16 vCPUs (AMD EPYC).", "r²SCAN+SOC single point with density of states (8 atoms, 192 k-points, 1,536-point k-mesh for the density of states): 36 s on 16 vCPUs (AMD EPYC).", "Together these used 1.9 vCPU-hours."]}}